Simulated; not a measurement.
{"material": "amorphous SiO₂/largely crystalline HfO₂ with an oxide layer of 75% Sn and 25% Nd", "family": "dipole layers between amorphous silica and largely crystalline hafnia", "design": {"dopant": "Sn", "codopant": "Nd", "share": 25}, "added_cations_1e14_per_cm2": {"Nd": 1.81, "Sn": 5.44}, "method": "Learned potentials made this structure. NEP89 quenched the two films, and PET-MAD relaxed them, and then, with every mass set to 25 u, melted the middle of the stack at 5000 K, held it at 3200 K for 4.5 ps, cooled it to 1400 K in 9 ps and then to 100 K, and relaxed it. r²SCAN in our DFT code at 500 eV (PAW, Γ point, dipole correction) then relaxed it for up to 12 steps, towards 0.12 eV/Å. Atoms tagged 0 stayed where the potentials put them, and those tagged 2 moved as one body. The undoped stacks' and crystalline oxides' values were calculated beforehand in our DFT code, with the same PAW files. A threshold shift is the vacuum step of a blank, which is the same stack with a layer of HfO₂, less this stack's. The learned potential is poor for open 4f shells, so it melted La in place of Nd, and only the DFT relaxation tells the two apart. There Nd is trivalent, with its 4f electrons held in the core, so their levels are left out of the gap.", "check_against_measurements": "This method missed its check: for six elements, differences between mean shifts were 0.32 V off, where 0.25 was allowed and predicting no change gives 0.44. That supports a large change's direction, and not its size. The other quantities are unchecked. No measured shift was compared for Nd. No measured shift was compared for Sn.", "limits": "There is no silicon channel, gate metal or fixed charge, and the layer was put at the interface by hand. The potentials have no explicit long-range electrostatics. PET-MAD's energies favour large dipoles more than r²SCAN's do, so it probably exaggerates differences between layers. The slab's free faces can set its gap. The melt's height is fixed by an assumed volume for each oxide, which the added thickness mostly repeats.", "note": "This is one small glass. Its step scatters from glass to glass by 0.6 to 1.2 V, depending on the layer, so only the mean of many is a prediction. A state's shares are as our DFT code divides it among the atoms, and another division would give other shares.", "caution": "Some of these results are doubtful; see the notes after them.", "zero_of_the_shifts": "The blank only adds HfO₂ to HfO₂, which should shift nothing, yet its vacuum step lies 0.26 ± 0.05 V from that of the stack with no layer, for an unknown cause. So the zero of these shifts is unsure by about that much, and those from the blank were mostly more negative than the measured ones. This layer's mean shift is negative from the blank and positive from the stack with no layer, so the calculation doesn't show which way it moves a threshold.", "threshold_shift_of_all_cells_V": {"mean": -0.174, "standard_error": 0.07, "cells": 122, "mean_from_the_stack_with_no_layer": 0.072}, "r2SCAN": {"vacuum_step_hafnia_less_silica_eV": -0.807, "slab_gap_eV": 2.832, "highest_filled_state_shares": {"O": 0.94, "Si": 0.0, "Hf": 0.03, "Sn": 0.0, "Nd": 0.02}, "lowest_empty_state_shares": {"O": 0.58, "Si": 0.03, "Hf": 0.04, "Sn": 0.34, "Nd": 0.01}, "threshold_shift_V": 0.033, "largest_force_left_eV_per_angstrom": 0.109, "dopants": {"Nd": {"effective_coordination_number": 4.91, "oxygen_bond_angstrom": 2.37, "share_of_its_oxygens_on_Si": 0.45, "share_of_its_oxygens_on_Hf": 0.73}, "Sn": {"effective_coordination_number": 4.51, "oxygen_bond_angstrom": 2.002, "share_of_its_oxygens_on_Si": 0.52, "share_of_its_oxygens_on_Hf": 0.38}}, "Si_O_Si_bridges": 38, "oxygens_on_one_Si": 20, "O_O_bonds": 0}, "structure_from_the_learned_potentials": {"cell_angstrom": [10.5, 10.5, 29.0], "elements": "O O O O O O Si O O O O Si O Si O O O O O O Si Si O O O Si O O Si Si O O Si O O O Si Si O O O Si O Si O Si O O O O O Si Si Si O O Si Si O Si O Si O Si O O O Si O O O Si O O O Hf O O O Hf Hf Hf O O O Hf Hf O O O O O O O O O O O Hf O O Hf O Hf O Hf O O Hf Hf O O Hf O O Hf Hf Hf O O O O O Hf Hf Hf O O O O O O Hf O O O Hf Hf O O Hf Hf O O O O O O Sn Sn O O Sn O Nd O O O O Nd O Sn Sn O O Sn O", "tags": "10001101011011010100010001101011110100110100101110011000110110110010001012112222121121221212222111111221211221212112211222212111121221121112221211111111111111111111111", "positions_angstrom": [[2.732, 4.388, 11.481], [0.661, 9.747, 7.985], [6.392, 0.08, 5.72], [7.056, 6.276, 7.609], [0.911, 9.539, 12.983], [7.939, 3.899, 11.68], [3.548, 4.322, 8.231], [2.646, 7.14, 15.644], [1.014, 5.761, 5.362], [5.759, 10.044, 10.56], [3.251, 9.38, 11.62], [2.032, 4.522, 5.661], [4.733, 8.056, 9.506], [6.132, 8.856, 9.576], [0.21, 8.219, 5.866], [8.551, 2.377, 9.434], [8.786, 9.761, 6.709], [3.787, 5.404, 9.366], [6.623, 9.384, 8.134], [3.448, 2.837, 8.879], [7.683, 5.137, 8.54], [3.492, 8.154, 10.542], [4.848, 4.446, 7.262], [6.923, 8.059, 5.784], [3.56, 4.6, 5.009], [10.202, 6.521, 9.401], [5.352, 4.798, 11.514], [0.083, 6.417, 7.773], [1.73, 9.822, 9.16], [8.781, 2.547, 7.734], [7.29, 7.964, 10.3], [0.285, 3.867, 12.15], [1.325, 7.884, 16.231], [2.198, 8.321, 9.555], [0.452, 0.403, 5.606], [2.158, 1.267, 12.48], [10.4, 6.648, 6.163], [6.131, 1.59, 6.287], [0.757, 5.903, 10.495], [9.178, 10.24, 14.976], [1.228, 3.154, 5.212], [1.284, 5.079, 11.852], [7.602, 1.926, 6.846], [0.953, 1.858, 6.173], [9.854, 8.06, 9.88], [5.069, 4.354, 5.655], [8.795, 5.723, 9.563], [6.318, 2.037, 10.953], [6.631, 4.212, 9.326], [2.431, 1.623, 6.782], [10.278, 2.245, 7.227], [1.922, 10.245, 11.968], [7.26, 3.173, 10.401], [3.51, 1.493, 7.974], [5.62, 2.829, 5.335], [5.017, 1.381, 7.44], [5.644, 10.481, 14.723], [8.294, 1.084, 14.764], [8.871, 6.285, 5.677], [3.954, 5.314, 10.969], [1.113, 0.032, 10.522], [7.275, 6.494, 6.018], [8.482, 10.144, 11.2], [8.686, 8.54, 10.934], [2.263, 4.556, 7.273], [8.531, 4.134, 7.602], [6.598, 3.575, 14.522], [10.399, 9.663, 6.539], [6.222, 5.468, 5.263], [3.064, 0.186, 8.784], [4.837, 9.769, 15.912], [7.186, 9.444, 6.599], [9.048, 2.38, 15.471], [4.054, 10.21, 23.979], [9.296, 4.153, 19.269], [9.48, 7.821, 19.808], [9.29, 2.563, 21.977], [7.55, 7.77, 23.933], [7.556, 10.212, 23.982], [5.801, 3.811, 23.561], [4.397, 5.224, 18.786], [7.553, 1.152, 22.456], [9.193, 6.511, 18.246], [7.192, 4.302, 16.986], [4.052, 2.517, 23.929], [0.487, 10.132, 18.256], [4.056, 6.397, 22.456], [9.303, 0.033, 22.168], [9.14, 9.381, 18.682], [4.051, 4.96, 23.987], [0.499, 6.428, 20.257], [2.296, 2.557, 21.976], [0.556, 4.957, 23.991], [9.298, 7.811, 21.976], [5.805, 0.034, 22.164], [3.813, 1.709, 15.981], [9.916, 1.426, 17.926], [2.447, 5.747, 18.71], [2.352, 2.267, 19.773], [3.84, 3.564, 19.748], [3.544, 8.891, 18.647], [5.806, 9.062, 23.554], [5.799, 2.56, 21.973], [4.145, 0.21, 17.554], [7.551, 4.962, 23.991], [6.669, 0.387, 12.027], [4.8, 0.93, 13.627], [0.546, 2.515, 23.932], [9.3, 3.812, 23.566], [7.532, 5.401, 18.707], [5.805, 5.281, 22.172], [3.962, 1.154, 20.383], [7.553, 6.4, 22.461], [4.099, 6.716, 20.327], [6.799, 0.978, 15.436], [2.307, 9.059, 23.554], [0.557, 6.394, 22.459], [9.296, 2.279, 19.777], [3.712, 3.793, 14.404], [2.312, 7.806, 21.969], [7.546, 2.519, 23.934], [4.06, 7.768, 23.927], [9.304, 5.285, 22.179], [2.346, 7.611, 19.633], [4.053, 1.148, 22.454], [0.431, 5.363, 18.378], [6.265, 4.121, 19.545], [7.553, 1.501, 20.269], [0.514, 1.414, 20.346], [0.562, 7.765, 23.926], [4.288, 4.8, 16.832], [2.305, 5.279, 22.169], [9.304, 9.064, 23.559], [5.936, 6.543, 18.313], [5.243, 2.223, 17.784], [0.554, 10.206, 23.985], [5.208, 3.294, 16.07], [5.642, 2.154, 19.727], [1.271, 3.412, 18.319], [2.301, 0.031, 22.165], [0.552, 1.147, 22.459], [2.302, 3.811, 23.562], [5.677, 0.066, 18.811], [5.806, 7.81, 21.969], [1.636, 5.937, 13.204], [1.353, 9.495, 16.537], [8.996, 7.876, 12.395], [2.25, 0.885, 18.271], [3.022, 1.916, 14.166], [9.865, 8.741, 13.901], [8.223, 1.412, 13.169], [8.235, 5.642, 13.998], [8.393, 4.333, 15.439], [10.203, 4.526, 16.485], [5.776, 8.46, 19.65], [0.857, 9.024, 19.885], [7.7, 6.829, 20.322], [6.501, 9.64, 13.638], [3.602, 6.837, 11.463], [9.958, 1.982, 11.656], [0.044, 7.568, 15.263], [6.589, 4.952, 13.044], [3.312, 5.818, 14.326], [0.997, 7.366, 17.755], [1.178, 2.044, 14.937], [0.406, 2.61, 16.614], [5.2, 6.156, 13.962]]}, "structure_after_r2SCAN": {"cell_angstrom": [10.5, 10.5, 29.0], "elements": "O O O O O O Si O O O O Si O Si O O O O O O Si Si O O O Si O O Si Si O O Si O O O Si Si O O O Si O Si O Si O O O O O Si Si Si O O Si Si O Si O Si O Si O O O Si O O O Si O O O Hf O O O Hf Hf Hf O O O Hf Hf O O O O O O O O O O O Hf O O Hf O Hf O Hf O O Hf Hf O O Hf O O Hf Hf Hf O O O O O Hf Hf Hf O O O O O O Hf O O O Hf Hf O O Hf Hf O O O O O O Sn Sn O O Sn O Nd O O O O Nd O Sn Sn O O Sn O", "tags": "10001101011011010100010001101011110100110100101110011000110110110010001012112222121121221212222111111221211221212112211222212111121221121112221211111111111111111111111", "positions_angstrom": [[2.749, 4.278, 11.39], [0.661, 9.747, 7.985], [6.392, 0.08, 5.72], [7.056, 6.276, 7.609], [0.823, 9.565, 12.921], [7.93, 3.85, 11.641], [3.548, 4.322, 8.231], [2.668, 7.042, 15.495], [1.014, 5.761, 5.362], [5.698, 9.961, 10.548], [3.204, 9.283, 11.583], [2.032, 4.522, 5.661], [4.73, 7.969, 9.476], [6.111, 8.798, 9.547], [0.21, 8.219, 5.866], [8.567, 2.347, 9.418], [8.786, 9.761, 6.709], [3.766, 5.426, 9.336], [6.623, 9.384, 8.134], [3.448, 2.837, 8.879], [7.683, 5.137, 8.54], [3.474, 8.074, 10.498], [4.848, 4.446, 7.262], [6.923, 8.059, 5.784], [3.56, 4.6, 5.009], [10.212, 6.476, 9.403], [5.365, 4.802, 11.43], [0.083, 6.417, 7.773], [1.75, 9.789, 9.131], [8.781, 2.547, 7.734], [7.281, 7.913, 10.246], [0.288, 3.681, 12.011], [1.335, 7.762, 16.074], [2.208, 8.279, 9.482], [0.452, 0.403, 5.606], [2.233, 1.193, 12.356], [10.4, 6.648, 6.163], [6.131, 1.59, 6.287], [0.757, 5.821, 10.483], [9.194, 10.165, 14.954], [1.228, 3.154, 5.212], [1.279, 4.907, 11.793], [7.602, 1.926, 6.846], [0.953, 1.858, 6.173], [9.872, 8.02, 9.861], [5.069, 4.354, 5.655], [8.789, 5.706, 9.57], [6.317, 1.983, 10.868], [6.635, 4.177, 9.287], [2.431, 1.623, 6.782], [10.278, 2.245, 7.227], [1.902, 10.176, 11.915], [7.257, 3.144, 10.365], [3.51, 1.493, 7.974], [5.62, 2.829, 5.335], [5.017, 1.381, 7.44], [5.733, 10.325, 14.606], [8.328, 0.998, 14.655], [8.871, 6.285, 5.677], [3.934, 5.271, 10.933], [1.085, -0.022, 10.478], [7.275, 6.494, 6.018], [8.452, 10.115, 11.058], [8.671, 8.512, 10.868], [2.263, 4.556, 7.273], [8.531, 4.134, 7.602], [6.689, 3.482, 14.333], [10.399, 9.663, 6.539], [6.222, 5.468, 5.263], [3.064, 0.186, 8.784], [4.925, 9.578, 15.761], [7.186, 9.444, 6.599], [9.102, 2.3, 15.31], [4.116, 10.035, 23.747], [9.351, 3.999, 19.068], [9.542, 7.68, 19.58], [9.352, 2.388, 21.745], [7.612, 7.594, 23.701], [7.618, 10.037, 23.75], [5.864, 3.636, 23.329], [4.449, 5.053, 18.57], [7.615, 0.977, 22.224], [9.245, 6.362, 18.028], [7.271, 4.16, 16.784], [4.114, 2.342, 23.696], [0.551, 10.028, 18.103], [4.118, 6.222, 22.224], [9.365, -0.142, 21.936], [9.201, 9.273, 18.521], [4.113, 4.785, 23.755], [0.557, 6.267, 20.042], [2.358, 2.382, 21.744], [0.619, 4.782, 23.759], [9.36, 7.636, 21.744], [5.867, -0.141, 21.932], [3.94, 1.526, 15.788], [9.952, 1.292, 17.717], [2.502, 5.578, 18.494], [2.422, 2.109, 19.563], [3.91, 3.397, 19.549], [3.613, 8.717, 18.457], [5.868, 8.887, 23.322], [5.861, 2.385, 21.741], [4.235, 0.02, 17.41], [7.614, 4.786, 23.759], [6.611, 0.349, 11.974], [4.914, 0.754, 13.45], [0.609, 2.34, 23.7], [9.362, 3.636, 23.334], [7.579, 5.258, 18.505], [5.867, 5.106, 21.94], [4.024, 0.974, 20.141], [7.615, 6.225, 22.229], [4.168, 6.542, 20.103], [6.822, 0.913, 15.308], [2.369, 8.884, 23.322], [0.619, 6.219, 22.227], [9.358, 2.126, 19.565], [3.832, 3.638, 14.21], [2.374, 7.631, 21.737], [7.608, 2.343, 23.702], [4.122, 7.592, 23.695], [9.367, 5.109, 21.947], [2.401, 7.44, 19.431], [4.115, 0.973, 22.222], [0.482, 5.211, 18.182], [6.33, 3.962, 19.326], [7.631, 1.337, 20.05], [0.574, 1.209, 20.1], [0.624, 7.59, 23.694], [4.336, 4.606, 16.614], [2.367, 5.104, 21.937], [9.366, 8.888, 23.327], [5.979, 6.382, 18.076], [5.347, 2.054, 17.6], [0.617, 10.031, 23.753], [5.33, 3.114, 15.887], [5.724, 1.983, 19.531], [1.322, 3.253, 18.123], [2.363, -0.144, 21.933], [0.614, 0.972, 22.226], [2.365, 3.635, 23.33], [5.776, -0.147, 18.626], [5.868, 7.634, 21.737], [1.644, 5.692, 13.188], [1.359, 9.371, 16.361], [8.955, 7.856, 12.332], [2.334, 0.737, 18.061], [3.107, 1.792, 14.02], [9.82, 8.672, 13.849], [8.279, 1.286, 13.055], [8.239, 5.652, 13.903], [8.485, 4.263, 15.247], [10.294, 4.411, 16.27], [5.807, 8.225, 19.442], [0.925, 8.86, 19.682], [7.737, 6.703, 20.086], [6.656, 9.515, 13.556], [3.541, 6.775, 11.444], [9.925, 1.787, 11.506], [0.047, 7.432, 15.12], [6.602, 4.939, 12.954], [3.345, 5.641, 14.282], [1.041, 7.222, 17.59], [1.274, 1.932, 14.796], [0.44, 2.478, 16.429], [5.196, 6.086, 13.881]]}, "notes_on_the_results": {"known_limit": "Where our DFT code holds a lanthanide's 4f shell in the core, it uses pslibrary's PAW files with an added f projector. That projector was set by agreement with VASP, so a repeat in VASP isn't wholly independent. "}, "run_times": ["melt and quench of 2 cells with the learned potential PET-MAD, 64 runs (167 atoms): 2,183 to 5,127 s each on 4 vCPUs (AMD EPYC, Intel Xeon).", "r²SCAN relaxation in our DFT code, 128 runs (167 atoms): 126 to 1,354 s each on 16 vCPUs (AMD EPYC, Intel Xeon).", "HSE06 single point in our DFT code, 3 runs (167 atoms): 932 to 1,155 s each on 16 vCPUs (Intel Xeon)."]}